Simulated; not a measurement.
{"formula": "InNpSnCl6", "space_group": "P-31c", "property": "relaxed structure and formation energy", "method": {"name": "r²SCAN+rVV10", "program": "dft", "known_error": "On compounds of Pa to Cm in our tests, with or without rVV10, it missed over 50 measured formation enthalpies by 0.07 to 0.08 eV per atom and 147 volumes by 2.2% on average."}, "notes": ["A learned potential took the relaxation's first steps, and DFT finished it. No distortion of lower symmetry was looked for, except any that an order of spins or orbitals brings, so the crystal may be unstable against one.", "The values with spin–orbit coupling rest on a further run, with no atom moved and the spins started along c. All the others leave it out. With Pa to Cm we haven't tested the coupling's effect on the formation energy against measurement, and it can differ much between functionals and between programs.", "The hull is built from a list of measured and predicted phases of these elements, in the same method. Most of those were relaxed by a learned potential and then loosely by DFT, which in a few left the potential's cell as it was.", "In our tests the cohesive energies of Th to Cm missed by up to 1 eV per atom.", "Our list of phases has no other structure of this formula, so none was compared.", "A partly filled 5f shell has several states in r²SCAN, and a calculation can end in one that is up to 0.1 eV per atom above the lowest, with another gap and another ranking of the magnetic orders.", "The moments on neptunium are the spins alone, without the orbital moment, which opposes the spin and is usually as large or larger. The real moments on neptunium, and their order, may be quite different, or they may vanish.", "Neptunium has no stable isotope, so this crystal is radioactive.", "With spin–orbit coupling a gap in r²SCAN+rVV10 is usually too narrow, so it needn't be nearer the real one than the gap without.", "r²SCAN+rVV10 can choose the wrong magnetic order, or give one to a crystal that really has none."], "caution": "Some of these results are doubtful; see the notes after them.", "values": {"formation_energy_eV_per_atom": -1.66, "energy_above_hull_meV_per_atom": 115, "cohesive_energy_eV_per_atom": 3.76, "band_gap_eV": 1.85, "gap_is_direct": true, "least_direct_gap_eV": 1.85, "density_g_per_cm3": 3.86, "volume_Å3_per_atom": 32.63, "magnetic_order": "ferromagnetic", "kind_of_order_is_decided_in_this_method": false, "net_moment_μB_per_formula_unit": 4.0, "formation_energy_with_spin_orbit_eV_per_atom": -1.627, "band_gap_with_spin_orbit_eV": 1.7, "dimensions_of_bonding": 3, "is_polar": false, "nearest_neighbours_Å": {"Np–Cl": 2.75, "Sn–Cl": 2.83, "In–Cl": 3.14}, "neighbours": {"In": "6 Cl at 3.14 Å [InCl₆ octahedron, angles 84 to 96°]", "Np": "6 Cl at 2.75 Å [NpCl₆ octahedron, angles 82 to 93°]", "Sn": "6 Cl at 2.83 Å [SnCl₆ octahedron, angles 79 to 94°]", "Cl": "1 Np at 2.75 Å, 1 Sn at 2.83 Å and 1 In at 3.14 Å"}, "lowest_mixture_of_other_formulas": [{"formula": "InCl3", "space_group": "C2/m", "share_of_atoms": 0.444, "formation_energy_eV_per_atom": -1.461, "structure_is_by_analogy": true}, {"formula": "NpCl3", "space_group": "P6_3/m", "share_of_atoms": 0.444, "formation_energy_eV_per_atom": -2.533, "structure_is_from": "the Materials Project"}, {"formula": "Sn", "share_of_atoms": 0.111}], "energy_above_that_mixture_meV_per_atom": 115}, "structure": {"cell": {"a": 7.355, "c": 12.536}, "sites": [["In", "2b", 0, 0, 0], ["Np", "2c", "1/3", "2/3", 0.25], ["Sn", "2d", "2/3", "1/3", 0.25], ["Cl", "12i", 0.0087, 0.3701, 0.1289]], "relaxed_in": "r²SCAN+rVV10", "before_relaxation": {"source": "a calculated one from the Alexandria database", "space_group": "P-31c", "cell": {"a": 7.389, "c": 13.369}, "sites": [["In", "2b", 0, 0, 0], ["Np", "2c", "1/3", "2/3", 0.25], ["Sn", "2d", "2/3", "1/3", 0.25], ["Cl", "12i", 0.0126, 0.3702, 0.1363]]}}, "notes_on_the_results": {"notes": ["Through its 6 Cl, In shares corners with 6 Np and 6 Sn. Through its 6 Cl, Np shares edges with 3 Sn, and corners with 6 In. Through its 6 Cl, Sn shares edges with 3 Np, and corners with 6 In.", "The formation energy is relative to fcc In, α-Np, grey Sn and Cl₂ molecules.", "The magnetic order is undecided, since the lowest states are too close to rank with confidence.", "A distortion to a lower symmetry strains the crystal by up to 0.7% and shifts atoms by up to 0.05 Å, which is averaged out in the structure that is given.", "The band gap is direct, at a point near k = (0.5, −0.22, 0.06). Both edges of the gap belong to the majority spin. The conduction bands are as low at a point near k = (0.56, −0.28, 0.3), to within 0.01 eV. r²SCAN puts the filled 5f levels of neptunium too high and the empty ones too low, so the real gap may be much wider than r²SCAN's, as it was by 1.5 to 2 eV in our tests of three dioxides. Here k is in the reciprocal axes of the conventional cell."]}, "run_times": {"relaxation_and_ground_state": ["The learned potential PET-OMat, first guess at the structure, which DFT may not use (18 atoms): 7 s on 4 vCPUs (Intel Xeon).", "r²SCAN+rVV10 single point, 10 runs (spin-polarised): from 26 s (36 atoms, 9 k-points, light settings) to 19 min (36 atoms, 16 k-points, light settings) on 16 vCPUs (Intel Xeon), summing to 38 min.", "r²SCAN+rVV10 single point, 2 runs (18 atoms, 18 k-points, spin-polarised, light settings): 71 to 80 s each on 4 vCPUs (Intel Xeon).", "r²SCAN+rVV10 relaxation, 6 runs (spin-polarised): from 85 s (18 atoms, 18 k-points, 2 steps) to 24 min (36 atoms, 12 k-points, 14 steps) on 16 vCPUs (Intel Xeon), summing to 59 min.", "r²SCAN+rVV10 single point with band energies, 3 runs (18 atoms, spin-polarised): from 2.5 min (60 k-points, bands at 57 k-points) to 4.3 min (60 k-points, bands at 44 k-points) on 16 vCPUs (Intel Xeon), summing to 11 min.", "r²SCAN+rVV10+SOC single point with band energies, 2 runs (18 atoms, 12 k-points): 14 min (bands at 18 k-points) and 31 min (with a search for the band edges over many further k-points) on 16 vCPUs (Intel Xeon).", "Together these used 41 vCPU-hours."]}}